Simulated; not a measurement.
{"material": "amorphous Sr₀.₉Lu₀.₁O₁.₀₅ on 4H-SiC", "family": "amorphous insulators on GaN and silicon carbide", "design": {"channel": "4H-SiC", "host": "Sr", "guest": "Lu", "share": 0.1, "nitrogen": 0}, "what": "band alignment of amorphous Sr₀.₉Lu₀.₁O₁.₀₅ on 4H-SiC(0001)", "method": "The line-up is the mean of 10 stacks in r²SCAN, and the insulator's edges are the median of 6 vibrating cells in dielectric-dependent PBE0. All were quenched with the learned potential PET-MAD. The channel's edges are HSE06's, with spin–orbit coupling. The code is our DFT code, but for the channel's lattice and spin–orbit shift and the permittivity, which are VASP's. The interfaces are abrupt, with no interlayer. A stack has a gap if r²SCAN gives it over 0.3 eV at its one k-point. The others are averaged in, and the barriers are unsound if they are the majority. The optical permittivity is from r²SCAN in VASP.", "check_against_measurements": {"summary": "Barriers for holes were compared with 18 photoemission values from three groups, mostly of simple oxides on GaN. A change of insulator within one group's values was 0.63 eV off, against 1.03 eV for predicting no change, but among the metal oxides alone it was hardly better than predicting no change. Barriers for electrons failed the same check (1.6 eV off, no better than no change), and oxynitrides, the interface's own dipole and the other properties are unchecked.", "properties": {"barrier for holes": {"bar": "missed, with an error in a change of 0.63 eV, where 0.5 was allowed and predicting no change gives 1.03", "least_change_taken_as_resolved": "0.65 eV"}}, "failed": {"barrier for electrons": "an error in a change of 1.63 eV, against a bar of 0.50 and 1.60 for predicting no change"}}, "known_limit": "Against 12 measured cases on GaN and SiC, ten of this method's conduction edges were within about 0.8 eV, as often high as low. MgO's was about 3 eV too low, and that of an oxide of Al and Ti 1.5 eV too high. So a change in the barrier for electrons between insulators was no better than predicting none.", "caveats": ["By our own rule, a cell is partly crystallised if its cations' strongest Bragg peak is over half a perfect crystal's. Glassy ones have 0.15 to 0.4 of it, and some lie between.", "The hybrid's gaps of these glasses can miss those of real films by about 2 eV either way. Silica's is 9.9 eV against a measured 8.9 (Afanas'ev and Stesmans, 2000), and MgO's barriers on GaN are 2.3 eV for holes and 0.1 for electrons, against a measured 1.2 and 2.8 (Supardan and colleagues, 2019)."], "percent_of_stacks_with_a_gap": 90.0, "channel_gap_ev": 3.137, "values": {"electron_barrier_ev": -0.625, "hole_barrier_ev": 1.84, "insulator_gap_ev": 4.352}, "standard_errors_of_sampling": {"electron_barrier_ev": 0.243, "hole_barrier_ev": 0.216, "insulator_gap_ev": 0.113}, "partly_crystallised_but_counted_with_the_rest": {"stacks": "2 of 10", "cells_of_the_glass": "0 of 6"}, "definitions": "The barrier for holes is the channel's valence edge less the insulator's, and that for electrons is the insulator's conduction edge less the channel's. By our own rule, the glass's valence edge passes over one filled level for every 20 anions, which in oxides usually puts it 0.2 to 0.7 eV under the highest, and with nitrogen can put it further. Its conduction edge passes over up to as many empty levels that are spread over fewer than ten atoms.", "run_times": ["r²SCAN and HSE06 on the channel's crystal in our DFT code (8 atoms): 8 s on 16 vCPUs (Intel Xeon).", "melt, quench and vibrations of the glass with PET-MAD, 6 runs (90 atoms): 527 to 1,215 s each on 4 vCPUs (Intel Xeon).", "r²SCAN relaxation of the glass in our DFT code, 6 runs (90 atoms): 305 to 1,094 s each on 16 vCPUs (Intel Xeon).", "levels of the glass in our DFT code, once with HSE06 and twice with dielectric-dependent PBE0, 6 runs (90 atoms): 444 to 927 s each on 16 vCPUs (Intel Xeon).", "melt and quench of the insulator on the channel with PET-MAD, 10 runs (270 atoms): 503 to 1,944 s each on 16 vCPUs (AMD EPYC, Intel Xeon).", "r²SCAN relaxation of the stack in our DFT code, 10 runs (366 atoms): 303 to 903 s each on 16 vCPUs (Intel Xeon)."]}